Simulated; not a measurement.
{"formula": "SrNi2Ir", "space_group": "R3m", "property": "relaxed structure and formation energy", "method": {"name": "r²SCAN", "program": "dft", "known_error": "On magnetic metals in our tests, it missed measured formation enthalpies by 0.08 eV per atom and volumes by 2% on average. Its competing phases and elements may have used any of our builds. Put on one zero, their energies agreed within 0.13 meV per atom in nine of ten, but about one magnetic run in fifty ended in another state."}, "notes": ["A learned potential took the relaxation's first steps, and DFT finished it. No distortion of lower symmetry was looked for, except any that an order of spins or orbitals brings, so the crystal may be unstable against one.", "The hull is built from a list of measured and predicted phases of these elements, in the same method. Most of those were relaxed by a learned potential and then loosely by DFT, which in a few left the potential's cell as it was.", "In our tests the cohesive energies of 22 transition metals missed by 0.4 eV per atom on average, and a compound carries its elements' errors in proportion.", "A label such as Ni1 counts that element's sites, in the structure's order.", "The formation energy is relative to fcc Sr (ferromagnetic in r²SCAN, unlike the real metal; the moments lower that metal by about 8 meV per Sr atom), ferromagnetic fcc Ni and fcc Ir."], "caution": "Some of these results are doubtful; see the notes after them.", "values": {"formation_energy_eV_per_atom": -0.132, "energy_above_hull_meV_per_atom": 49, "cohesive_energy_eV_per_atom": 4.69, "band_gap_eV": 0.0, "states_at_fermi_level_per_eV_per_atom": null, "unenhanced_sommerfeld_coefficient_mJ_per_K2_per_mol_of_atoms": null, "density_g_per_cm3": 8.34, "volume_Å3_per_atom": 19.78, "magnetic_order": "ferromagnetic", "kind_of_order_is_decided_in_this_method": false, "net_moment_μB_per_formula_unit": 0.83, "formation_energy_with_spin_orbit_eV_per_atom": -0.133, "band_gap_with_spin_orbit_eV": 0.0, "states_at_fermi_level_with_spin_orbit_per_eV_per_atom": null, "dimensions_of_bonding": 3, "is_polar": true, "nearest_neighbours_Å": {"Ni–Ir": 2.41, "Ni–Ni": 2.42, "Sr–Ni": 2.82}, "neighbours": {"Sr": "10 Ni (1 at 2.82 and 9 at 3.43 to 3.64 Å) and 4 Ir (1 at 2.91 and 3 at 3.36 Å)", "Ni1": "3 Ni at 2.42 Å, 3 Ir at 2.45 Å and 4 Sr (1 at 2.82 and 3 at 3.43 Å)", "Ni2": "3 Ir at 2.41 Å, 3 Ni at 2.42 Å and 6 Sr (3 at 3.49 and 3 at 3.64 Å)", "Ir": "6 Ni (3 at 2.41 and 3 at 2.45 Å) and 4 Sr (1 at 2.91 and 3 at 3.36 Å)"}, "lowest_mixture_of_other_formulas": [{"formula": "SrIr", "space_group": "P6_3/mmc", "share_of_atoms": 0.5, "formation_energy_eV_per_atom": -0.361, "structure_is_by_analogy": true}, {"formula": "Ni", "share_of_atoms": 0.5}], "energy_above_that_mixture_meV_per_atom": 49}, "structure": {"cell": {"a": 4.167, "c": 15.787}, "sites": [["Sr", "3a", 0, 0, 0], ["Ni", "3a", 0, 0, 0.1786], ["Ni", "3a", 0, 0, 0.4933], ["Ir", "3a", 0, 0, 0.8156]], "relaxed_in": "r²SCAN", "before_relaxation": {"source": "a calculated one from the Alexandria database", "space_group": "R3m", "cell": {"a": 4.208, "c": 15.828}, "sites": [["Sr", "3a", 0, 0, 0], ["Ni", "3a", 0, 0, 0.1802], ["Ni", "3a", 0, 0, 0.4918], ["Ir", "3a", 0, 0, 0.8143]]}}, "notes_on_the_results": {"notes": ["The values with spin–orbit coupling rest on a further run, with no atom moved and the spins started along c. All the others leave it out. The states vary steeply with energy near the Fermi level, so their average can be far from the density at that level itself.", "Another structure of this formula, one from Alexandria in space group R-3m, lies 25 meV per atom below the crystal. That structure has a formation energy of −0.157 eV per atom and 19.4 Å³ per atom, and is listed with 4 atoms in its primitive cell. On its own mesh of k-points, that structure's gap is zero in r²SCAN.", "The magnetic order is undecided, since the lowest states are too close to rank with confidence. DFT often gives a metal weak moments that the real one lacks, so this one's may not be real.", "No value is given for the states at the Fermi level or the Sommerfeld coefficient, since the states vary too steeply with energy there for an average to describe them."]}, "run_times": {"relaxation_and_ground_state": ["The learned potential PET-OMat, first guess at the structure, which DFT may not use (4 atoms): 16 s on 4 vCPUs (Intel Xeon).", "r²SCAN single point, 12 runs: from 7 s (4 atoms, 675 k-points, light settings) to 26 s (8 atoms, 392 k-points, spin-polarised, light settings) on 4 vCPUs (Intel Xeon), summing to 3.8 min.", "r²SCAN single point, 10 runs (8 atoms, spin-polarised): from 7 s (392 k-points, light settings) to 66 s (1,728 k-points) on 16 vCPUs, summing to 4.0 min.", "r²SCAN relaxation, 3 runs (4 atoms, spin-polarised): from 23 s (675 k-points, 6 steps) to 2.9 min (3,456 k-points, 4 steps) on 16 vCPUs, summing to 3.9 min.", "r²SCAN single point with band energies (4 atoms, 3,456 k-points, bands at 264 k-points, spin-polarised): 19 s on 16 vCPUs (AMD EPYC).", "r²SCAN single point with density of states (4 atoms, 1,960 k-points, spin-polarised): 28 s on 16 vCPUs (Intel Xeon).", "r²SCAN+SOC single point with density of states (4 atoms, 1,960 k-points): 73 s on 16 vCPUs (Intel Xeon).", "Together these used 2.9 vCPU-hours."]}}